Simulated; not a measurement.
{"formula": "V6Ga5", "space_group": "P6_3/mmc", "property": "magnetocrystalline anisotropy and orbital moments", "method": {"name": "r²SCAN with spin–orbit coupling, in the projected form, by second variation, summed by tetrahedra, without the spins' canting", "program": "dft", "known_error": "On 20 ferromagnetic metals in our tests, given their measured structures and orders, it had the measured easy direction for 16 and the anisotropy constant within a factor of two for 10, but another order can reverse its sign. r²SCAN has no unique form for spins that can tilt. On 60 random magnets with small cells, in the DFT code but with smearing, older PAW data and coarser k-meshes, the spin–orbit part in its multicollinear form, which we trust less, differed from the projected form's by a median of 21%, and had the other sign for 6."}, "notes": ["The anisotropy is for 0 K, and includes the dipolar energy. We haven't tested the orbital moments against measurements.", "The remaining notes are on the crystal's structure and ground state.", "r²SCAN can give a metal moments that are too large, or that the real one lacks, and can choose the wrong order."], "caution": "The crystal's structure or ground state is in some doubt; see the notes after the results.", "values": {"anisotropy_constant_MJ_per_m3": 0.16, "anisotropy_energy_meV_per_magnetic_atom": 0.052, "easy_axis": "c", "direction_is_clear_of_the_k_point_error": true, "orbital_moments_μB": {"spins along c": {"V1": -0.01, "V2": -0.025}, "spins along a": {"V1": -0.006, "V2": -0.019}}}, "structure": {"cell": {"a": 8.443, "c": 5.105}, "sites": [["V", "6g", 0.5, 0, 0], ["V", "6h", 0.1565, 0.313, 0.25], ["Ga", "2a", 0, 0, 0], ["Ga", "2c", "1/3", "2/3", 0.25], ["Ga", "6h", 0.7964, 0.5928, 0.25]], "relaxed_in": "r²SCAN", "starting_structure": "a calculated one from the Materials Project"}, "ground_state": {"method": "r²SCAN", "program": "dft", "energy_above_hull_meV_per_atom": 32, "magnetic_order": "ferrimagnetic", "kind_of_order_is_decided_in_this_method": false}, "notes_on_the_results": {"notes": ["In the calculated order, spins are opposed in all of the V2–V2 pairs at 3.43 Å and in none at 3.96 Å. An element's sites are numbered as they come in the structure. The real crystal's pattern can be another.", "Spin–orbit coupling is added to the collinear state by second variation. In r²SCAN the spin moments within atomic spheres are V1 0.30; V2 0.88 and −1.23 μB.", "The easy axis is c. Spins at right angles to it, along a, cost 0.052 meV per magnetic atom more, so K = 0.159 MJ/m³, to within about 0.023 from the k-points and how they are summed.", "In meV per magnetic atom, the energy along a less that along c is made of +0.053 from spin–orbit coupling in second variation with smearing, +0.002 from removing the smearing and −0.003 from the dipolar fields between the atoms (without a sample's shape). Half the change in each element's spin–orbit energy is V +0.040, Ga +0.013. That splits what two elements cause together equally between them, and would add up to the first part if second order were exact.", "Orbital moments are means over a site's atoms, projected on orthogonalised (Löwdin) atomic orbitals, in second variation, and positive where parallel to the atom's spin.", "The dipolar part is summed over the spin density of the run without spin–orbit coupling. It leaves out each atom's field on itself, taking an atom to be all the points that lie nearest to it. With touching spheres as the atoms, it would be −0.002 meV per magnetic atom, in place of −0.003.", "In its projected form, r²SCAN sees the spin density only along the direction that is being tested, so a tilt of the spins away from that direction has no exchange field. Symmetry lets the spins cant when they lie along some of these directions. The projected form leaves out the energy of that canting, which can exceed the whole anisotropy, and reverse its sign.", "The finest k-mesh has 1,600 points. The directions' energies are summed on it by tetrahedra, which have no smearing but converge more slowly with the k-mesh. The density, the spin and orbital moments and the elements' shares have a Gaussian smearing of 0.1 eV. The PAW data and the cutoff, of 429 eV, are the defaults of the DFT code.", "The remaining notes are on the crystal's structure and ground state.", "The magnetic order is undecided, since the lowest states are too close to rank with confidence.", "In its magnetic order, a distortion shifts atoms by up to 0.01 Å, which is averaged out in the structure that is given."]}, "run_times": {"this_property": ["r²SCAN single point (22 atoms, 200 k-points, spin-polarised): 46 s on 8 vCPUs (Intel Xeon).", "NumPy and SciPy, dipolar sum over the spin density: 9 s on 8 vCPUs (Intel Xeon).", "r²SCAN single point with force-theorem magnetic anisotropy, continued from the converged state (22 atoms, 200 k-points, 1,600-point k-mesh for the non-self-consistent bands, spin-polarised): 6.4 min on 8 vCPUs (Intel Xeon).", "Together these used 59 vCPU-minutes."]}}